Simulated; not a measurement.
{"formula": "Na3Tl2RuO6", "space_group": "C2/m", "property": "Mössbauer parameters", "of": {"nucleus": "99Ru"}, "method": {"name": "r²SCAN", "program": "dft", "known_error": "In our tests its isomer shifts missed 11 measured ones by 0.06 mm/s on average, of a range of 1.9."}, "notes": ["The parameters are for atoms at rest. Velocities are for the γ ray of 89.4 keV. The coupling is eQVzz, for the excited level's tabulated quadrupole moment Q of +231 mb (Stone, IAEA, INDC(NDS)-0833, 2021).", "The hyperfine field rests on the calculated magnetic order, leaves out its orbital and dipolar parts, which can be as large, and isn't given as a value. In our tests on two oxides, with parallel spins, it was 0.9 and 2.9 times the measured one.", "The isomer shift is against Ru metal, from the density at the nucleus by a straight line that is fitted to the measured shifts of 11 sites. Four of those are complex ions, which we calculated in salts of our own choice. We haven't compared this nucleus's calculated couplings with measured ones.", "Spin–orbit coupling is left out, which can move the gradients at and beside Tl. In our tests it moved some heavy elements' by next to nothing, and Bi's in Bi₂Se₃ by over half.", "The gradients are those of the magnetic state, whose order, uneven filling of the orbitals or slight distortion can give a site a gradient or an asymmetry that the structure's symmetry forbids.", "The gradient at Ru depends on how its open d shell is filled, which spin–orbit coupling, left out here, can change. In our tests on four salts of Fe with nearly degenerate d orbitals, the splittings were mostly 1.6 to 3 times too large.", "The remaining notes are on the crystal's structure and ground state.", "Without a U, r²SCAN can turn an insulating oxide or halide with moments into a metal.", "The magnetic orders were compared without spin–orbit coupling, which is strong on Ru, and can change which is lowest.", "r²SCAN can give a metal moments that are too large, or that the real one lacks, and can choose the wrong order."], "caution": "Some of these results are doubtful; see the notes after them.", "structure": {"cell": {"a": 5.847, "b": 10.108, "c": 5.653, "beta": 110.67}, "sites": [["Na", "2a", 0, 0, 0], ["Na", "4g", 0, 0.3394, 0], ["Tl", "4h", 0, 0.1676, 0.5], ["Ru", "2d", 0, 0.5, 0.5], ["O", "4i", 0.2836, 0, 0.7055], ["O", "8j", 0.2134, 0.357, 0.716]], "relaxed_in": "r²SCAN", "starting_structure": "a calculated one from the Alexandria database"}, "values": {"sites": {"Ru": {"isomer_shift_mm_per_s": -0.26, "quadrupole_coupling_mm_per_s": 0.41, "Vzz_1e21_V_per_m2": 5.25, "asymmetry": 0.06, "Vzz_axis": "at 55° to its shortest bond (to O)", "contact_hyperfine_field_T": null}}}, "ground_state": {"method": "r²SCAN", "program": "dft", "energy_above_hull_meV_per_atom": 43, "magnetic_order": "ferromagnetic"}, "notes_on_the_results": {"notes": ["At Ru, a coarser mesh of k-points changes the quadrupole coupling by 0.03 mm/s.", "At Ru the calculation gives a contact hyperfine field of −22.4 T, counted as positive along the crystal's net spin moment.", "By Löwdin's projections, Ru's d orbitals hold 6.27 electrons, and dxy + dx²−y² − (dxz + dyz)/2 − dz² is +0.08, with z along the axis of Vzz. These counts move charge from anions to cations, so they compare only between sites with like neighbours, and to about 0.03 electron. A positive imbalance makes Vzz more positive, but uneven p orbitals, which aren't counted, often outweigh it."]}, "run_times": {"this_property": ["r²SCAN single point with electric field gradients, 2 runs (12 atoms, spin-polarised): 64 s (600 k-points) and 85 s (11×11×11 k-mesh) on 16 vCPUs (Intel Xeon).", "r²SCAN single point (12 atoms, 600 k-points, spin-polarised): 49 s on 16 vCPUs (Intel Xeon).", "Together these used 53 vCPU-minutes."]}}